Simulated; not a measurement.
{"formula": "Ta5Cr4Al", "space_group": "P4/mmm", "property": "magnetic ground state among collinear orders", "method": {"name": "r²SCAN", "program": "dft", "known_error": "On metals of V to Ni other than oxides and halides in our tests, it told rightly whether a magnet has a net moment or is an antiferromagnet in 82 of 96, made strong magnets' net moments 14% too large on average, and gave moments to 13 of 22 that have no magnetic order. Its competing phases and elements may have used any of our builds. Put on one zero, their energies agreed within 0.13 meV per atom in nine of ten, but about one magnetic run in fifty ended in another state."}, "notes": ["The moments are spins alone, and a site's is that within a sphere whose radius is about 0.4 of its atom's shortest bond.", "A label such as Ta1 counts that element's sites, in the structure's order.", "The values with spin–orbit coupling rest on a further run, with no atom moved and the spins started along c. All the others leave it out.", "r²SCAN puts the magnetic metals Cr, Fe and Co too low in energy beside many of their compounds, so one that has been made can seem unstable, most of all where that element is among its competing phases.", "Plain r²SCAN's moments in the antiferromagnetic metals that we tested were about right where the measured ones are large, but 1 to 2 μB too high where those are about 2 μB or less. Plain r²SCAN also gives moments, small or large, to many metals that have no magnetic order."], "caution": "Some of these results are doubtful; see the notes after them.", "values": {"magnetic_order": "antiferromagnetic", "kind_of_order_is_decided_in_this_method": false, "net_moment_μB_per_formula_unit": 0.0, "site_moments_μB": {"Ta1": [0.27, -0.27], "Ta2": [0.15, -0.15], "Cr1": [1.08, -1.08], "Cr2": [0.15, -0.15]}, "with_spin_orbit": {"sizes_of_spin_moments_μB": {"Ta": {"from": 0.0, "to": 0.27}, "Cr": {"from": 0.17, "to": 1.1}}}, "without_it_on_the_same_k_points": {"sizes_of_spin_moments_μB": {"Ta": {"from": 0.01, "to": 0.27}, "Cr": {"from": 0.15, "to": 1.06}}}, "list_of_orders": [{"order": "the ground state's order (spins opposed in none of the Cr1–Cr1 pairs at 3.06 Å, none at 3.13 Å and all at 12.36 Å)", "energy_meV_per_magnetic_atom": -1.7}, {"order": "parallel spins", "energy_meV_per_magnetic_atom": 0}, {"order": "spins opposed in none of the Cr1–Cr1 pairs at 3.06 Å, 1/4 at 3.13 Å and none at 12.36 Å", "energy_meV_per_magnetic_atom": 11.4}, {"order": "spins opposed in all of the Cr1–Cr1 pairs at 3.06 Å, none at 3.13 Å and all at 12.36 Å (0.8 μB on Cr)", "energy_meV_per_magnetic_atom": 21}]}, "structure": {"cell": {"a": 3.134, "c": 15.422}, "sites": [["Ta", "1a", 0, 0, 0], ["Ta", "2g", 0, 0, 0.199], ["Ta", "2g", 0, 0, 0.3912], ["Cr", "2h", 0.5, 0.5, 0.0993], ["Cr", "2h", 0.5, 0.5, 0.3018], ["Al", "1d", 0.5, 0.5, 0.5]], "relaxed_in": "r²SCAN", "starting_structure": "a guess, made by putting other elements into a known structure and scaling its cell"}, "ground_state": {"method": "r²SCAN", "program": "dft", "energy_above_hull_meV_per_atom": 123}, "notes_on_the_results": {"notes": ["By their coarse meshes of k-points, the list's energies can be several meV off.", "The magnetic order is undecided, since the lowest states are too close to rank with confidence. One of them has a net moment of 1.6 μB per formula unit, and the values are for another. Spins are parallel out to 11.71 Å, and opposed in all of the Cr1–Cr1 pairs at 12.36 Å and in none at 12.53 Å. That leaves out the Cr atoms with smaller moments. The spins form (001) layers 3.1 to 12.4 Å apart, two up and two down.", "This is the lowest state found from 32 collinear starts. The list's distances and energies, per magnetic atom, are from rougher runs with fewer k-points, on the structure relaxed from parallel spins. With the full k-points, and relaxed only where that promised a gain, this state lies 1.0 meV per magnetic atom below parallel spins. Relaxing this order promised next to no gain, so its structure is the one to which the parallel start relaxed. The list leaves out further states, from +21 up. The atoms that count as magnetic here are half of the Cr."]}}